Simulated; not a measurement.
{"formula": "K4UO5", "space_group": "P-1", "property": "electric field gradients and quadrupole couplings", "method": {"name": "r²SCAN", "program": "dft", "known_error": "In our tests on 74 crystals, 83 quadrupole couplings of various elements lay typically 10% from the measured ones, and within 25% four times in five, though small ones can be far off."}, "notes": ["The gradients are for atoms at rest. Vzz is the tensor's principal value of largest size. A coupling is the size of eQVzz/h, for the isotope's tabulated quadrupole moment Q (Stone, IAEA, INDC(NDS)-0833, 2021). A site's number counts its element's sites in the structure's order. The gradients are calculated with harder PAW data than usual, which can change the gradients at elements other than U by about a tenth.", "Spin–orbit coupling is left out, which can move the gradients at and beside U. In our tests it moved some heavy elements' by next to nothing, and Bi's in Bi₂Se₃ by over half.", "The remaining notes are on the crystal's structure and ground state.", "Where empty 5f levels set the gap, that in r²SCAN can be far narrower than a hybrid functional's, and we haven't tested it against measurement.", "With spin–orbit coupling a gap in r²SCAN is usually too narrow, so it needn't be nearer the real one than the gap without."], "caution": "Some of these results are doubtful; see the notes after them.", "structure": {"cell": {"a": 6.451, "b": 6.474, "c": 9.714, "alpha": 108.86, "beta": 101.41, "gamma": 102.36}, "sites": [["K", "1a", 0, 0, 0], ["K", "1f", 0.5, 0, 0.5], ["K", "2i", 0.0008, 0.1979, 0.4031], ["K", "2i", 0.4813, 0.1963, 0.9034], ["K", "2i", 0.4963, 0.6113, 0.6973], ["U", "2i", 0.0055, 0.5949, 0.1963], ["O", "2i", 0.1814, 0.4305, 0.0352], ["O", "2i", 0.198, 0.2554, 0.6931], ["O", "2i", 0.1984, 0.716, 0.8415], ["O", "2i", 0.2068, 0.9077, 0.2362], ["O", "2i", 0.2113, 0.592, 0.3896]], "relaxed_in": "r²SCAN", "starting_structure": "a calculated one from the Materials Project"}, "values": {"sites": {"K1": {"Vzz_1e21_V_per_m2": -4.67, "asymmetry": 0.67, "isotope": "39K", "quadrupole_coupling_size_MHz": 6.81, "highest_NQR_line_MHz": 3.65}, "K2": {"Vzz_1e21_V_per_m2": -6.31, "asymmetry": 0.6, "isotope": "39K", "quadrupole_coupling_size_MHz": 9.19, "highest_NQR_line_MHz": 4.87}, "K3": {"Vzz_1e21_V_per_m2": 3.27, "asymmetry": 0.39, "isotope": "39K", "quadrupole_coupling_size_MHz": 4.76, "highest_NQR_line_MHz": 2.44}, "K4": {"Vzz_1e21_V_per_m2": -3.25, "asymmetry": 0.25, "isotope": "39K", "quadrupole_coupling_size_MHz": 4.74, "highest_NQR_line_MHz": 2.4}, "K5": {"Vzz_1e21_V_per_m2": -3.76, "asymmetry": 0.85, "isotope": "39K", "quadrupole_coupling_size_MHz": 5.49, "highest_NQR_line_MHz": 3.05}, "U": {"Vzz_1e21_V_per_m2": -18.0, "asymmetry": 0.53, "Vzz_axis": "at 88° to its shortest bond (to O)"}, "O1": {"Vzz_1e21_V_per_m2": -3.0, "asymmetry": 0.54, "isotope": "17O", "quadrupole_coupling_size_MHz": 1.86, "highest_NQR_line_MHz": 0.531}, "O2": {"Vzz_1e21_V_per_m2": -1.57, "asymmetry": 0.58, "isotope": "17O", "quadrupole_coupling_size_MHz": 0.972, "highest_NQR_line_MHz": 0.276}, "O3": {"Vzz_1e21_V_per_m2": 1.87, "asymmetry": 0.43, "isotope": "17O", "quadrupole_coupling_size_MHz": 1.16, "highest_NQR_line_MHz": 0.336}, "O4": {"Vzz_1e21_V_per_m2": 1.85, "asymmetry": 0.36, "isotope": "17O", "quadrupole_coupling_size_MHz": 1.14, "highest_NQR_line_MHz": 0.335}, "O5": {"Vzz_1e21_V_per_m2": -1.79, "asymmetry": 0.38, "isotope": "17O", "quadrupole_coupling_size_MHz": 1.11, "highest_NQR_line_MHz": 0.324}}}, "ground_state": {"method": "r²SCAN", "program": "dft", "energy_above_hull_meV_per_atom": 0, "magnetic_order": "none"}, "notes_on_the_results": {"notes": ["Where the asymmetry is near 1, Vzz's sign and axis say little.", "The remaining notes are on the crystal's structure and ground state.", "Learned potentials relaxed some other structures of this formula and put them higher, and DFT didn't calculate them, so one may still be lower."]}, "run_times": {"this_property": ["r²SCAN single point with electric field gradients (20 atoms, 120 k-points, 800 eV cutoff): 38 s on 16 vCPUs (AMD EPYC)."]}}